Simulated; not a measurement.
{"formula": "Ca10O(PO4)6", "space_group": "P-6", "property": "piezoelectric response", "method": {"name": "r²SCAN, from the Berry phases and stresses of strained cells, the Born charges and the vibrations at Γ, at 0 K", "program": "dft", "known_error": "In our tests of r²SCAN on three crystals like wurtzite, d₃₃ was 2 to 20% from the measured one, and a soft crystal's coefficients, or those whose electrons' and atoms' parts largely cancel, can be much further off."}, "notes": ["The remaining notes are on the crystal's structure and ground state.", "The gap in r²SCAN is typically 20 to 30% too narrow, by our tests."], "structure": {"cell": {"a": 9.463, "c": 6.844}, "sites": [["Ca", "2g", 0, 0, 0.2443], ["Ca", "2h", "1/3", "2/3", 0.247], ["Ca", "3j", 0.4413, 0.103, 0], ["Ca", "3k", 0.3953, 0.3407, 0.5], ["P", "3j", 0.0794, 0.7143, 0], ["P", "3k", 0.0226, 0.3029, 0.5], ["O", "1e", "2/3", "1/3", 0], ["O", "3j", 0.0099, 0.83, 0], ["O", "3j", 0.1918, 0.4595, 0], ["O", "3k", 0.0906, 0.8836, 0.5], ["O", "3k", 0.1459, 0.4875, 0.5], ["O", "6l", 0.0242, 0.6049, 0.1831], ["O", "6l", 0.3405, 0.0911, 0.3213]], "relaxed_in": "r²SCAN", "starting_structure": "a calculated one from the Materials Project"}, "values": {"largest_longitudinal_e_C_per_m2": null, "largest_longitudinal_d_pC_per_N": null, "largest_shear_d_pC_per_N": null, "size_of_hydrostatic_d_pC_per_N": null, "largest_longitudinal_g_mV_m_per_N": null, "largest_thickness_coupling_k2_percent": null, "largest_shear_thickness_coupling_k2_percent": null, "largest_clamped_film_e31f_C_per_m2": null, "largest_harvesting_figure_GPa": null, "e_C_per_m2": null, "d_pC_per_N": null}, "ground_state": {"method": "r²SCAN", "program": "dft", "energy_above_hull_meV_per_atom": 3, "magnetic_order": "none"}, "notes_on_the_results": {"notes": ["No reliable coefficients were found. A vibration at Γ is imaginary, at 61i cm⁻¹, so in r²SCAN the crystal would distort, unless zero-point motion or heat holds it. The response to a strain is given only at a minimum. That vibration's kinetic energy is 73% O and 24% Ca."]}, "run_times": {"this_property": ["r²SCAN DFPT Γ-point phonons, permittivity and Born charges with their ground state (41 atoms, 36 k-points, further k-points of its own for the field's response): 4.9 min on 16 vCPUs (AMD EPYC)."]}}